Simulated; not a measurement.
{"formula": "K3MnCl7", "space_group": "P4/mbm", "property": "electric field gradients and quadrupole couplings", "method": {"name": "r²SCAN+U+rVV10 (U = 1.7 eV on Mn)", "program": "dft", "known_error": "In our tests on 74 crystals, none a known magnet or with a U, 83 quadrupole couplings lay typically 10% from the measured ones, but small ones can be far off, and in four salts with nearly degenerate d orbitals Fe's Mössbauer splittings were mostly 1.6 to 3 times too large."}, "notes": ["The gradients are for atoms at rest. Vzz is the tensor's principal value of largest size. A coupling is the size of eQVzz/h, for the isotope's tabulated quadrupole moment Q (Stone, IAEA, INDC(NDS)-0833, 2021). A site's number counts its element's sites in the structure's order.", "The gradients are those of the magnetic state, whose order, uneven filling of the orbitals or slight distortion can give a site a gradient or an asymmetry that the structure's symmetry forbids. Where it makes a site's atoms differ, the largest is given. An NQR line leaves out the hyperfine field of that order, which would split it.", "The remaining notes are on the crystal's structure and ground state.", "In our tests on five chlorides and bromides, the gap in r²SCAN with a U was up to 1.5 eV too narrow.", "r²SCAN+U+rVV10 can choose the wrong magnetic order, or give one to a crystal that really has none."], "values": {"sites": {"K1": {"Vzz_1e21_V_per_m2": -1.49, "asymmetry": 0.0, "isotope": "39K", "quadrupole_coupling_size_MHz": 2.17, "highest_NQR_line_MHz": 1.08}, "K2": {"Vzz_1e21_V_per_m2": -0.174, "asymmetry": 0.06, "isotope": "39K", "quadrupole_coupling_size_MHz": 0.254, "highest_NQR_line_MHz": 0.127}, "Mn": {"Vzz_1e21_V_per_m2": -1.51, "asymmetry": 0.29, "isotope": "55Mn", "quadrupole_coupling_size_MHz": 12.0, "highest_NQR_line_MHz": 3.55}, "Cl1": {"Vzz_1e21_V_per_m2": 0.4, "asymmetry": 0.0, "Vzz_axis": "along c (towards a neighbouring K)", "isotope": "35Cl", "quadrupole_coupling_size_MHz": 0.791, "highest_NQR_line_MHz": 0.396}, "Cl2": {"Vzz_1e21_V_per_m2": 18.4, "asymmetry": 0.05, "Vzz_axis": "at right angles to c (towards a neighbouring Mn)", "isotope": "35Cl", "quadrupole_coupling_size_MHz": 36.3, "highest_NQR_line_MHz": 18.2}, "Cl3": {"Vzz_1e21_V_per_m2": 19.4, "asymmetry": 0.03, "Vzz_axis": "towards a neighbouring Mn", "isotope": "35Cl", "quadrupole_coupling_size_MHz": 38.4, "highest_NQR_line_MHz": 19.2}}}, "structure": {"cell": {"a": 9.383, "c": 6.621}, "sites": [["K", "2a", 0, 0, 0], ["K", "4h", 0.1744, 0.6744, 0.5], ["Mn", "2d", 0, 0.5, 0], ["Cl", "2b", 0, 0, 0.5], ["Cl", "4g", 0.1713, 0.6713, 0], ["Cl", "8k", 0.3804, 0.8804, 0.2473]], "relaxed_in": "r²SCAN+U+rVV10 (U = 1.7 eV on Mn)", "starting_structure": "a calculated one from the Alexandria database"}, "ground_state": {"method": "r²SCAN+U+rVV10", "program": "dft", "energy_above_hull_meV_per_atom": 57, "magnetic_order": "antiferromagnetic"}, "notes_on_the_results": {"notes": ["By Löwdin's projections, Cl1's p orbital along the axis of Vzz holds 1.93 electrons, and the two across it 1.93 each on average; Cl2's p orbital along the axis of Vzz holds 1.61 electrons, and the two across it 1.94 each on average; Cl3's p orbital along the axis of Vzz holds 1.63 electrons, and the two across it 1.94 each on average. These counts move charge from anions to cations, so they compare only between sites with like neighbours, and to about 0.03 electron. In our tests such counts followed large changes of a gradient, but not always those of about 10%."]}, "run_times": {"this_property": ["r²SCAN+U+rVV10 single point with electric field gradients (44 atoms, 36 k-points, spin-polarised): 42 s on 16 vCPUs (AMD EPYC).", "r²SCAN+U+rVV10 single point (44 atoms, 36 k-points, spin-polarised): 43 s on 16 vCPUs (AMD EPYC).", "Together these used 23 vCPU-minutes."]}}